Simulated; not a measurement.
{"formula": "CuFe(NO)(CN)5", "space_group": "I4mm", "property": "a calculation that gave no result", "of": {"calculation": "a fit to the energies of spin orders", "settings": {"transition": "Néel"}}, "method": {"name": "a fit to the energies of spin orders, for the crystal as relaxed in r²SCAN", "program": "The DFT code for the ground state"}, "notes": ["The remaining notes are on the crystal's structure and ground state.", "r²SCAN can choose the wrong magnetic order, or give one to a crystal that really has none."], "caution": "The crystal's structure or ground state is in some doubt; see the notes after the results.", "structure": {"cell": {"a": 7.081, "c": 10.929}, "sites": [["Cu", "2a", 0, 0, 0], ["Fe", "2a", 0, 0, 0.481], ["C", "2a", 0, 0, 0.3044], ["C", "8c", 0.1908, 0.1908, 0.4711], ["O", "2a", 0, 0, 0.7342], ["N", "2a", 0, 0, 0.1986], ["N", "2a", 0, 0, 0.6311], ["N", "8c", 0.194, 0.194, 0.9748]], "relaxed_in": "r²SCAN", "starting_structure": "a calculated one from the Materials Project"}, "ground_state": {"method": "r²SCAN", "program": "dft", "energy_above_hull_meV_per_atom": 553, "magnetic_order": "antiferromagnetic"}, "notes_on_the_results": {"notes": ["The script that sets up and analyses its runs stopped with an error, which tells nothing about the crystal or the program.", "The remaining notes are on the crystal's structure and ground state.", "The spins lie 7.1 Å or more apart and hardly couple, so they would be paramagnetic at all but the lowest temperatures.", "Without a U, the gap in r²SCAN of a compound with moments on an open d shell can be several times too narrow."]}, "run_times": {"this_calculation": ["r²SCAN single point, 4 runs (28 atoms, spin-polarised): from 14 s (3×3×3 k-mesh) to 26 s (24 k-points) on 16 vCPUs (Intel Xeon), summing to 87 s.", "r²SCAN single point, 2 runs (28 atoms, 36 k-points, spin-polarised): 68 to 95 s each on 4 vCPUs (Intel Xeon).", "UppASD, classical Heisenberg Monte Carlo temperature scan with the model's ground state, unfinished (2 spins and 8 couplings per cell, supercells of some thousands of spins): 50 s on 16 vCPUs (AMD EPYC).", "Together these used 47 vCPU-minutes."]}}